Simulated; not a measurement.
{"formula": "Ba3Fe2TiO9", "space_group": "P-3m1", "property": "band gap and magnetic moments under pressure", "method": {"name": "r²SCAN+U (U = 2.5 eV on Fe and 1.4 eV on Ti), from cells of slightly less and more volume with the shape and atoms relaxed, at 0 K", "program": "dft", "known_error": "In our tests of r²SCAN on nine mostly stiff crystals without moments, the gap's dE/d ln V was on average 1.0 eV from the measured one and its dE/dP 7 meV per GPa, though a soft crystal's error per GPa can be many times that, and those tests say nothing of a magnet's slopes."}, "notes": ["The remaining notes are on the crystal's structure and ground state.", "In our tests on oxides, the gap in r²SCAN with a U missed measured ones by 0.5 eV on average, and was about as often too wide as too narrow.", "r²SCAN+U can choose the wrong magnetic order, or give one to a crystal that really has none."], "values": {"gap_slope_with_pressure_meV_per_GPa": 26.4, "gap_slope_with_log_volume_eV": -3.64, "least_direct_gap_slope_with_log_volume_eV": -3.19, "log_moment_slope_with_log_volume": 0.29, "hydrostatic_bulk_modulus_GPa": 138}, "structure": {"cell": {"a": 5.699, "c": 13.916}, "sites": [["Ba", "2c", 0, 0, 0.2451], ["Ba", "2d", "1/3", "2/3", 0.0888], ["Ba", "2d", "1/3", "2/3", 0.4049], ["Fe", "1a", 0, 0, 0], ["Fe", "1b", 0, 0, 0.5], ["Fe", "2d", "1/3", "2/3", 0.8442], ["Ti", "2d", "1/3", "2/3", 0.6506], ["O", "6i", 0.1709, 0.8291, 0.9185], ["O", "6i", 0.1684, 0.8316, 0.5841], ["O", "6i", 0.4801, 0.5199, 0.7571]], "relaxed_in": "r²SCAN+U (U = 2.5 eV on Fe and 1.4 eV on Ti)", "starting_structure": "a calculated one from the Materials Project"}, "ground_state": {"method": "r²SCAN+U", "program": "dft", "energy_above_hull_meV_per_atom": 15, "band_gap_eV": 0.66, "magnetic_order": "ferrimagnetic"}, "notes_on_the_results": {"notes": ["With 2% less and more volume (steps of 0.02 in ln V), and the shape and atoms relaxed, in the same magnetic order, the pressure changes by +2.89 and −2.62 GPa, which is a bulk modulus of 138 GPa. Each 1% of volume changes a by 0.34% and c by 0.32%.", "The r²SCAN+U gap changes by +71 meV when squeezed and by −75 meV when stretched, so dE/d ln V is −3.64 eV and dE/dP is 26.4 meV per GPa.", "The least direct gap changes by +65 meV when squeezed and by −63 meV when stretched, so its dE/d ln V is −3.19 eV and its dE/dP is 23.2 meV per GPa.", "The integral of the spin density's size, which is 0.58 μB per atom, changes by −0.56% when squeezed and by +0.58% when stretched, so d ln m/d ln V is 0.29. The net moment doesn't change.", "The remaining notes are on the crystal's structure and ground state.", "Another structure of this formula, one from the Materials Project in space group P6_3mc, lies 5 meV per atom below the crystal."]}, "run_times": {"this_property": ["r²SCAN+U relaxation in a fixed cell, 5 runs (30 atoms, 144 k-points, spin-polarised): from 23 s (4 steps) to 2.0 min (6 steps) on 16 vCPUs, summing to 5.2 min.", "r²SCAN+U single point with band energies, 3 runs (30 atoms, 144 k-points, spin-polarised): from 14 s (bands at 20 k-points) to 58 s (bands at 45 k-points) on 16 vCPUs, summing to 1.9 min.", "Together these used 1.9 vCPU-hours."]}}